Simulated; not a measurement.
{"formula": "Mg2Pt2Al", "space_group": "C2/c", "property": "Bader charges", "method": {"name": "r²SCAN, with Bader's analysis of the density", "program": "our DFT code", "known_error": "In our tests on over 100 crystals, our DFT code's and VASP's mean charges of an element differed by 0.01 e in the median, and by about 0.3 e at most, in perchlorates, where our DFT code's match a calculation with all the electrons."}, "notes": ["A Bader charge is not an oxidation state: in a salt it's usually smaller, and in an alloy it also counts how the atoms share the space.", "Our own script averages the atoms' charges, and gives any maximum of the density on a bond between two like atoms of a non-metal or metalloid to those atoms.", "Electrons between the atoms, as in an electride, count as an atom's unless the density has a maximum there.", "The values leave out spin–orbit coupling."], "structure": {"cell": {"a": 9.633, "b": 5.135, "c": 7.357, "beta": 104.35}, "sites": [["Mg", "8f", 0.1543, 0.144, 0.1525], ["Pt", "8f", 0.1292, 0.358, 0.5053], ["Al", "4e", 0, 0.6433, 0.25]], "relaxed_in": "r²SCAN", "starting_structure": "a calculated one from the Alexandria database"}, "values": {"mean_charges_e": {"Mg": 1.61, "Pt": -2.48, "Al": 1.75}, "mean_basin_volumes_Å3": {"Mg": 6.3, "Pt": 33.2, "Al": 9.1}}, "ground_state": {"method": "r²SCAN", "program": "our DFT code", "energy_above_hull_meV_per_atom": 50, "magnetic_order": "none"}, "run_times": {"this_property": ["Our DFT code, r²SCAN single point with Bader charges (10 atoms, 576 k-points): 13 s on 16 vCPUs (AMD EPYC)."]}}